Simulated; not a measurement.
{"title": "On bare Cr₂O₃(01-12), one Cr atom takes 3 acac", "sort": "removal by an acid", "process": "A model of a step in thermal atomic layer etching. Materials and reagents are varied systematically, so this pair needn't be a known or workable etch.", "surface": "bare Cr₂O₃(01-12). The reacting atom is one of the top Cr atoms, chosen for its low coordination. It starts with 5 O as neighbours.", "notation": "Each energy is that of its equation's right side less the left, so it's negative where energy is released. What isn't in square brackets is a gas. acac is acetylacetonate.", "series": [{"series": "On oxides, a metal atom takes 3 acac", "what_changes": "the surface", "here": "bare Cr₂O₃(01-12)"}, {"series": "On bare Cr₂O₃(01-12), one Cr atom takes 3 of an anionic ligand", "what_changes": "the ligand", "here": "acac"}, {"series": "On bare Cr₂O₃(01-12), one Cr atom takes one acac after another", "what_changes": "their number", "here": 3}, {"series": "On oxides, a metal atom takes as many acac as its valence", "what_changes": "the surface", "here": "bare Cr₂O₃(01-12)"}], "method": {"slab": "The slab was cut from the crystal, at r²SCAN+rVV10's lattice, as a stoichiometric and nonpolar one whose ending the learned potential PET-MAD chose. Both its sides were relaxed in r²SCAN+rVV10 before its lowest atoms were held. Its ions start in high spin, in an antiferromagnetic order. The searches for lower electronic states keep that order, and no Hubbard U is used. For this record DFT relaxed all but the 40 held atoms of the slab's 150 (Cr₆₀O₉₀), in a periodic cell of 11.22 by 11.79 Å at 86° (1.32 nm²) that is 30 Å high.", "dft": "Plane-wave PAW DFT in our DFT code, with a cutoff of 570 eV (around which the plane waves fade out), the Γ point alone, Gaussian smearing of 0.02 eV and a dipole correction. Each gas is one molecule in a box, at the same cutoff. Structures were converged on r²SCAN+rVV10's own forces, to 0.03 eV/Å unless a doubt says otherwise, by our optimiser, in which a learned potential only chooses the next point. Each energy is then a single point with a search for lower electronic states, magnetic ones included. The values in HSE06-D3(BJ), rev-vdW-DF2, RPBE and ωB97M-V are such single points on r²SCAN+rVV10's structures, and not those methods' own minima or saddles. RPBE has no dispersion term, so can put a state that dispersion binds, as it does a large adsorbed molecule, far too high.", "search": "Each changed surface was searched with the potential PET-MAD-S 1.6, learned from r²SCAN without spin, with D3(BJ) added, in 432 to 672 relaxations from random starts, short hot dynamics, ligands placed anew, hops of anions and hops of protons. That potential was shown Ga in place of Cr. The lowest forms were then annealed and ranked again by a second learned potential, for further starts. Only forms in which every ligand is whole and bonded to the reacting atom, and no other metal atom has moved by over 1.6 Å, were counted. Those counts include a deeper search, from new starts and with more moves of anions, for the surface with 2 acac on its Cr atom and 2 H on its O atoms, the surface with 3 acac on its Cr atom and 3 H on its O atoms and the surface without its Cr atom and with 3 H in its place. The vacancy was also searched without the limit on moves, which gained 0.1 eV at most. More starts were then made from these states' forms and their relatives' (with other ligands, or more or fewer, on this slab or a like one), and most were first relaxed and ranked with a second learned potential. Such a start led DFT to the given form of [the surface with 2 acac on its Cr atom and 2 H on its O atoms] and [the surface with 3 acac on its Cr atom and 3 H on its O atoms]. This record's counts and times leave out that ranking, and the starts that weren't kept. Molecules' shapes and spins were searched with the learned potential OrbMol-v2. DFT relaxed the lowest one or few of each, and its own lowest is given. A lower form may exist.", "crystal": "The bulk crystal is Cr₂O₃ in the space group R-3c, relaxed in r²SCAN+rVV10, with a 5×5×5 mesh of k-points. It starts as an antiferromagnet, and its largest moment in μB ends at 2.7 in HSE06-D3(BJ), 2.5 in RPBE, 2.5 in rev-vdW-DF2, 2.6 in r²SCAN+rVV10 and 2.7 in ωB97M-V."}, "known_errors": ["This sort missed our check against whether acetylacetone etches oxide powders continuously, a little or not at all, which tests only an order. Over 9 cases, the energy of an atom's whole removal from one flat face in r²SCAN+rVV10 put 7 of 20 like pairs (35%) in the measured order, where the mark was 75% and chance gives 50%. So these energies alone don't tell which oxides an acid etches. No other acid was tested. Split afterwards, 4 of 6 pairs of one valence were right, but only 3 of the other 14. The likely reason is that these energies lack the entropy of the gas that is used up, and so favour a metal that takes more ligands.", "A search with twice the effort and another seed led DFT to a form of one of the changed surfaces over 0.1 eV lower in 11 of 46 repeated cases (by up to 1.33 eV). Those repeats were made without any deeper search. On halides, slabs with 1.5 to 2.1 times the atoms changed 12 cases' energies by 0.076 eV on average (2.1% of their mean size), and by at most 0.22. VASP, on the same structures and where it found the same total moments, changed 26 cases' energies by 0.035 eV on average (1.3% of their mean size), and by at most 0.18. A finer k-mesh changed 24 cases' energies by 0.007 eV on average (0.2% of their mean size), and by at most 0.08.", "With two or more ligands on the atom, one search alone can miss a far lower form. ", "Molecules and crystals passed our check of the changes between like cases, against measured or tabulated enthalpies, which include the vibrations that these energies lack. r²SCAN+rVV10's mean errors, with their shares of the enthalpies' mean size, were 0.17 eV (5%) for 19 sublimations of halides, 0.10 eV (9%) for 13 gaseous dimers and adducts, 0.31 eV (33%) for 9 gas reactions that each exchange two to four F for Cl (half of it from InF₃ alone) and 0.33 eV (35%) for 4 reactions that form gaseous acetylacetonates. In the first two groups its values mostly lie above the enthalpies. On r²SCAN+rVV10's structures the four shares were 4, 8, 50 and 52% in HSE06-D3(BJ); 11, 10, 39 and 46% in rev-vdW-DF2; 43, 42, 41 and 53% in RPBE; 4, 5, 35 and 24% in ωB97M-V.", "Energies are electronic ones, extrapolated to no smearing, with no zero-point, thermal or entropy terms and no spin–orbit coupling. They hold for this slab and coverage, and the slab's size wasn't varied for this case.", "These are differences between minima. No barrier was calculated, nor any decomposition of the ligands, and each gas is the one written molecule, though some would condense or form larger ones."], "doubts": ["Some of these results are doubtful; see the notes after them."], "values": [{"quantity": "energy to take up the last ligand from its acid", "definition": "[the surface with 2 acac on its Cr atom and 2 H on its O atoms] + Hacac → [the surface with 3 acac on its Cr atom and 3 H on its O atoms]", "eV": {"r²SCAN+rVV10": -1.59, "HSE06-D3(BJ)": -1.63, "rev-vdW-DF2": -1.06, "RPBE": -0.03}, "agreement": "The 3 methods with dispersion agree on the sign, and span 0.57 eV, or 36% of r²SCAN+rVV10's value."}, {"quantity": "energy for the atom to leave with its ligands", "definition": "[the surface with 3 acac on its Cr atom and 3 H on its O atoms] → [the surface without its Cr atom and with 3 H in its place] + Cr(acac)₃", "eV": {"r²SCAN+rVV10": 4.05, "HSE06-D3(BJ)": 3.98, "rev-vdW-DF2": 3.0, "RPBE": -0.75}, "agreement": "The 3 methods with dispersion agree on the sign, and span 1.05 eV, or 26% of r²SCAN+rVV10's value. RPBE, without dispersion, has the opposite sign to r²SCAN+rVV10."}, {"quantity": "energy of the whole removal from this site", "definition": "[the starting surface] + 3 Hacac → [the surface without its Cr atom and with 3 H in its place] + Cr(acac)₃", "eV": {"r²SCAN+rVV10": -2.28, "HSE06-D3(BJ)": -2.01, "rev-vdW-DF2": -1.86, "RPBE": -1.28, "ωB97M-V": -2.36}, "agreement": "The 4 methods with dispersion agree on the sign, and span 0.50 eV, or 22% of r²SCAN+rVV10's value. RPBE, without dispersion, has the same sign as r²SCAN+rVV10."}, {"quantity": "energy of the whole removal from the bulk crystal", "definition": "[one Cr atom's share of the bulk crystal] + 3 Hacac → Cr(acac)₃ + 1.5 H₂O", "eV": {"r²SCAN+rVV10": -0.36, "HSE06-D3(BJ)": -0.27, "rev-vdW-DF2": -0.31, "RPBE": -0.52, "ωB97M-V": -0.41}, "agreement": "The 4 methods with dispersion agree on the sign, and span 0.14 eV, or 39% of r²SCAN+rVV10's value. RPBE, without dispersion, has the same sign as r²SCAN+rVV10."}], "notes": ["In the search for the surface with 2 acac on its Cr atom and 2 H on its O atoms, the learned potential met a form 0.70 eV below the given one, in which a ligand was no longer bonded to the reacting atom, and which DFT didn't calculate. That form was passed over, so the state may be metastable.", "With 2 acac, 1 of the surface's own O has changed site. That state's energy includes this, on which the methods can differ much.", "In the search for the surface with 3 acac on its Cr atom and 3 H on its O atoms, the learned potential met a form 0.21 eV below the given one, in which a ligand was no longer bonded to the reacting atom, and which DFT didn't calculate. That form was passed over, so the state may be metastable.", "With 3 acac, the Cr atom has moved 2.3 Å from its site, and is already partly removed.", "HSE06-D3(BJ)'s values are less sure, since the program warned of Cr(acac)₃ (dispersion reference change).", "D3's coefficients for Cr switch near these structures, by a step of about 0.07 eV for each such atom, so HSE06-D3(BJ)'s values, and any that build on them, are less sure."], "states": {"about": "All of these are r²SCAN+rVV10's, unless a key names another method. An atom's number is its place in the cell, and a bonded neighbour is any atom within about 1.3 times the sum of the covalent radii. Atoms' moments are Hirshfeld's. A slab's gap and edges are those of the whole thin slab at its k-points, surface states and underside included, so they aren't the material's own. Where a molecule has no bound empty level, its LUMO is a state of its box. The dipole is the whole cell's, and is positive where its positive end is on top. Numbers differ from state to state. Positions are those of the reacting atom, its ligands and their bonded neighbours, or of the atoms around a vacancy, with the vacuum along +z.", "each": [{"state": "the starting surface", "formula": "Cr₆₀O₉₀", "bonded_neighbours_Å": {"Cr60": "O133 1.88, O130 1.92, O131 1.94, O117 1.98, O127 2.04"}, "bonds_that_tie_it_to_the_surface_Å": {"Cr60": [1.88, 1.92, 1.94, 1.98, 2.04]}, "bader_charges_e": {"Cr60": 1.8}, "moments_muB": {"cell": 0.0, "Cr60": 2.66, "sizes on the other Cr": "2.56 to 2.66"}, "gap_eV": {"r²SCAN+rVV10": 1.7, "HSE06-D3(BJ)": 3.54}, "band_edges_from_the_vacuum_eV": {"r²SCAN+rVV10": {"highest_filled": -5.16, "lowest_empty": -3.45}, "HSE06-D3(BJ)": {"highest_filled": -6.39, "lowest_empty": -2.85}}, "dipole_e_Å": 0.0, "positions_Å": "Cr60 1.31 7.80 14.93; O117 2.99 8.68 14.37; O127 2.21 6.06 14.37; O130 0.54 7.76 13.18; O131 -0.12 6.57 15.38; O133 0.35 9.36 15.38"}, {"state": "the surface with 2 acac on its Cr atom and 2 H on its O atoms", "formula": "Cr₆₀C₁₀H₁₆O₉₄", "other_starts_relaxed_by_dft_lie_higher_by_eV": [0.35, 0.35, 0.46, 0.49], "bonded_neighbours_Å": {"Cr60": "O131 1.92, O127 1.93, O159 1.99, O117 2.00, O130 2.03, O167 2.30", "H151": "O133 0.99", "H152": "O133 1.00"}, "bonds_that_tie_it_to_the_surface_Å": {"Cr60": [1.92, 1.93, 2.0, 2.03]}, "ligands'_bonds_to_metal_atoms_Å": ["acac: O153–Cr57 1.93, O159–Cr60 1.99", "acac: O167–Cr33 2.22, O167–Cr34 2.33, O167–Cr60 2.30, O173–Cr33 1.98"], "rise_from_its_starting_place_Å": 0.17, "bader_charges_e": {"Cr60": 1.84, "O153": -1.21, "O159": -1.24, "O167": -1.26, "O173": -1.21, "sum over the ligands": -1.34}, "moments_muB": {"cell": 0.0, "Cr60": 2.67, "sizes on the other Cr": "2.55 to 2.66"}, "gap_eV": {"r²SCAN+rVV10": 1.18, "HSE06-D3(BJ)": 2.75}, "dipole_e_Å": 0.73}, {"state": "the surface with 3 acac on its Cr atom and 3 H on its O atoms", "formula": "Cr₆₀C₁₅H₂₄O₉₆", "other_starts_relaxed_by_dft_lie_higher_by_eV": [0.53, 0.75, 0.81, 0.82, 0.88, 0.95, 1.4], "bonded_neighbours_Å": {"Cr60": "O138 1.96, O188 1.98, O117 1.98, O168 1.99, O133 2.01, O154 2.03", "H151": "O133 0.99", "H152": "O131 0.97", "H153": "O136 0.98"}, "bonds_that_tie_it_to_the_surface_Å": {"Cr60": [1.96, 1.98, 2.01]}, "ligands'_bonds_to_metal_atoms_Å": ["acac: O154–Cr53 2.04, O154–Cr60 2.03, O160–Cr59 1.97", "acac: O168–Cr60 1.99, O174–Cr57 1.95", "acac: O182–Cr35 2.12, O188–Cr60 1.98"], "rise_from_its_starting_place_Å": 1.32, "bader_charges_e": {"Cr60": 1.9, "O154": -1.27, "O160": -1.24, "O168": -1.24, "O174": -1.22, "O182": -1.25, "O188": -1.26, "sum over the ligands": -2.12}, "moments_muB": {"cell": 0.0, "Cr60": 2.69, "sizes on the other Cr": "2.54 to 2.67"}, "gap_eV": {"r²SCAN+rVV10": 1.16, "HSE06-D3(BJ)": 2.67}, "band_edges_from_the_vacuum_eV": {"r²SCAN+rVV10": {"highest_filled": -3.65, "lowest_empty": -2.49}, "HSE06-D3(BJ)": {"highest_filled": -4.72, "lowest_empty": -2.06}}, "dipole_e_Å": 1.02, "positions_Å": "Cr35 -2.93 10.14 15.05; Cr53 4.96 8.97 15.02; Cr57 2.37 4.18 15.01; Cr59 3.95 12.49 15.04; Cr60 2.25 9.45 16.25; O117 3.02 8.77 14.55; O131 -0.20 6.48 15.48; O133 0.41 9.36 15.44; O136 4.65 6.94 15.52; O138 2.36 11.20 15.38; H151 -0.28 9.46 16.14; H152 0.27 7.31 15.63; H153 3.90 6.75 16.12; O154 4.20 9.63 16.79; C155 4.77 9.67 17.97; C156 5.25 8.37 18.50; C157 4.96 10.85 18.64; C158 4.88 12.16 18.07; C159 5.20 13.34 18.95; O160 4.61 12.42 16.89; H161 4.46 7.62 18.47; H162 5.65 8.46 19.51; H163 6.05 8.02 17.83; H164 5.36 10.78 19.64; H165 6.01 13.92 18.49; H166 5.48 13.06 19.97; H167 4.33 14.00 18.97; O168 2.14 7.73 17.24; C169 1.62 7.34 18.35; C170 1.55 8.29 19.52; C171 1.09 6.07 18.55; C172 1.16 5.02 17.60; C173 0.10 3.95 17.60; O174 2.09 4.98 16.77; H175 0.62 8.87 19.48; H176 1.57 7.73 20.46; H177 2.37 9.00 19.50; H178 0.53 5.90 19.45; H179 -0.22 3.70 18.62; H180 -0.78 4.37 17.09; H181 0.46 3.06 17.09; O182 -1.75 10.16 16.81; C183 -1.76 11.07 17.71; C184 -3.10 11.48 18.24; C185 -0.63 11.72 18.24; C186 0.73 11.42 18.12; C187 1.75 12.40 18.62; O188 1.16 10.31 17.65; H189 -3.03 12.30 18.95; H190 -3.53 10.61 18.73; H191 -3.75 11.72 17.40; H192 -0.85 12.60 18.83; H193 1.30 13.21 19.19; H194 2.26 12.82 17.75; H195 2.49 11.88 19.22"}, {"state": "Hacac", "formula": "C₅H₈O₂", "bonded_neighbours_Å": {"H1": "O8 1.03"}, "bader_charges_e": {"H1": 0.65, "O8": -1.2}}, {"state": "the surface without its Cr atom and with 3 H in its place", "formula": "Cr₅₉H₃O₉₀", "other_starts_relaxed_by_dft_lie_higher_by_eV": [0.13, 0.22, 0.26], "bonded_neighbours_Å": {"H150": "O135 0.97", "H151": "O132 0.98", "H152": "O130 0.97", "O132": "H151 0.98, Cr33 1.99, Cr34 2.02", "O129": "Cr47 1.88, Cr34 1.89, Cr13 1.93", "O130": "H152 0.97, Cr36 1.91, Cr13 2.01", "O116": "Cr48 1.92, Cr53 1.95, Cr49 1.96", "O126": "Cr49 1.89, Cr57 1.90, Cr13 1.94"}, "moments_muB": {"cell": -3.0, "sizes on the other Cr": "2.54 to 2.67"}, "gap_eV": {"r²SCAN+rVV10": 1.39, "HSE06-D3(BJ)": 3.06}, "dipole_e_Å": 0.19, "positions_Å": "O116 3.07 8.73 14.39; O126 2.26 5.99 14.35; O129 0.50 7.75 13.10; O130 -0.21 6.54 15.50; O132 0.46 9.34 15.41; O135 4.69 6.99 15.48; H150 3.95 6.80 16.08; H151 1.37 8.99 15.26; H152 0.10 7.45 15.64"}, {"state": "Cr(acac)₃", "formula": "CrC₁₅H₂₁O₆", "bonded_neighbours_Å": {"Cr1": "O16 1.96, O36 1.96, O2 1.96, O8 1.96, O22 1.96, O30 1.96"}, "bader_charges_e": {"Cr1": 1.94, "O2": -1.21, "O8": -1.21, "O16": -1.21, "O22": -1.21, "O30": -1.21, "O36": -1.21}, "moments_muB": {"molecule": 3.0, "Cr1": 2.67}, "homo_lumo_gap_eV": {"r²SCAN+rVV10": 2.54, "HSE06-D3(BJ)": 3.87}, "positions_Å": "Cr1 11.27 10.24 10.66; O2 10.79 10.59 8.79; C3 11.15 11.58 8.09; C4 10.64 11.58 6.68; C5 11.96 12.64 8.53; C6 12.50 12.73 9.82; C7 13.34 13.92 10.18; O8 12.33 11.88 10.75; H9 10.96 12.45 6.11; H10 9.55 11.53 6.69; H11 10.98 10.67 6.18; H12 12.18 13.43 7.82; H13 12.88 14.44 11.02; H14 13.48 14.61 9.35; H15 14.32 13.57 10.53; O16 11.70 9.89 12.53; C17 12.70 9.24 12.98; C18 12.77 9.14 14.47; C19 13.69 8.65 12.19; C20 13.72 8.69 10.79; C21 14.83 8.01 10.05; O22 12.86 9.27 10.06; H23 11.86 8.66 14.84; H24 12.80 10.14 14.90; H25 13.64 8.57 14.81; H26 14.49 8.12 12.69; H27 14.40 7.26 9.37; H28 15.55 7.53 10.71; H29 15.34 8.75 9.42; O30 9.69 11.25 11.23; C31 8.52 10.79 11.42; C32 7.51 11.80 11.86; C33 8.14 9.46 11.25; C34 9.01 8.43 10.85; C35 8.49 7.03 10.70; O36 10.25 8.58 10.59; H37 6.52 11.37 12.01; H38 7.46 12.60 11.12; H39 7.85 12.26 12.80; H40 7.11 9.20 11.45; H41 7.44 6.95 10.95; H42 9.07 6.36 11.33; H43 8.64 6.71 9.66"}, {"state": "H₂O", "formula": "H₂O", "bonded_neighbours_Å": {"H1": "O2 0.96"}, "bader_charges_e": {"H1": 0.57, "O2": -1.14}}]}, "notes_on_the_results": {"doubts": ["In the surface with 2 acac on its Cr atom and 2 H on its O atoms the ligands come within 2.8 Å of their periodic images, so its energy is that of a crowded layer.", "In the surface with 3 acac on its Cr atom and 3 H on its O atoms the ligands come within 2.3 Å of their periodic images, so its energy is that of a crowded layer."]}, "run_times": ["r²SCAN+rVV10 relaxation in our DFT code, with the learned potential PET-MAD choosing the steps, 22 runs (150 to 195 atoms): 274 to 1,408 s each on 16 vCPUs (AMD EPYC, AMD EPYC 9755, Intel Xeon).", "r²SCAN+rVV10 single point in our DFT code, with a search for lower electronic states, 22 runs (150 to 195 atoms): 127 to 501 s each on 16 vCPUs (AMD EPYC, AMD EPYC 9755, Intel Xeon).", "search for low forms with the learned potential PET-MAD and D3(BJ), 9 runs (152 to 195 atoms): 1,822 to 9,684 s each on 16 vCPUs (AMD EPYC, Intel Xeon).", "search for low forms with the learned potential PET-MAD and D3(BJ) (150 atoms): 2,952 s on 32 vCPUs (AMD EPYC).", "rev-vdW-DF2 single point in our DFT code, with a search for lower electronic states, 5 runs (150 to 195 atoms): 69 to 262 s each on 16 vCPUs (AMD EPYC, AMD EPYC 9755).", "RPBE single point in our DFT code, with a search for lower electronic states, 5 runs (150 to 195 atoms): 64 to 235 s each on 16 vCPUs (AMD EPYC, AMD EPYC 9755).", "HSE06-D3(BJ) single point in our DFT code, with a search for lower electronic states, 3 runs (150 to 152 atoms): 23 to 34 s each on one H200.", "ωB97M-V single point in our DFT code, with a search for lower electronic states, 3 runs (150 to 152 atoms): 69 to 76 s each on one H200.", "anneals by molecular dynamics, and relaxations with a learned potential, and not DFT, 4 runs (152 to 195 atoms): 66 to 206 s each on one shared H100.", "HSE06-D3(BJ) single point in our DFT code, with a search for lower electronic states, 2 runs (180 to 195 atoms): 25 to 37 s each on one H100.", "search for a molecule's low forms with the learned potential OrbMol-v2, 3 runs (3 to 43 atoms): 8 to 1,797 s each on 8 vCPUs (AMD EPYC).", "r²SCAN+rVV10 relaxation of a molecule in our DFT code, with the learned potential OrbMol-v2 choosing the steps, 4 runs (3 to 43 atoms): 14 to 2,785 s each on 16 vCPUs (AMD EPYC).", "r²SCAN+rVV10 single point of a molecule in our DFT code, with a search for lower electronic states, 2 runs (3 to 15 atoms): 32 to 48 s each on 8 vCPUs (AMD EPYC).", "rev-vdW-DF2 single point of a molecule in our DFT code, with a search for lower electronic states, 2 runs (3 to 15 atoms): 18 to 30 s each on 8 vCPUs (AMD EPYC).", "RPBE single point of a molecule in our DFT code, with a search for lower electronic states, 2 runs (3 to 15 atoms): 11 to 18 s each on 8 vCPUs (AMD EPYC).", "HSE06-D3(BJ) single point of a molecule in our DFT code, with a search for lower electronic states, 2 runs (15 to 43 atoms): 13 to 16 s each on one H200.", "ωB97M-V single point of a molecule in our DFT code, with a search for lower electronic states, 2 runs (15 to 43 atoms): 21 to 59 s each on one H200.", "r²SCAN+rVV10 single point of a molecule in our DFT code, with a search for lower electronic states (43 atoms): 154 s on 16 vCPUs (AMD EPYC).", "rev-vdW-DF2 single point of a molecule in our DFT code, with a search for lower electronic states (43 atoms): 78 s on 16 vCPUs (AMD EPYC).", "RPBE single point of a molecule in our DFT code, with a search for lower electronic states (43 atoms): 42 s on 16 vCPUs (AMD EPYC).", "HSE06-D3(BJ) single point of a molecule in our DFT code, with a search for lower electronic states (3 atoms): 20 s on 8 vCPUs (AMD EPYC).", "ωB97M-V single point of a molecule in our DFT code, with a search for lower electronic states (3 atoms): 66 s on 8 vCPUs (AMD EPYC).", "r²SCAN+rVV10 single point of the bulk crystal in our DFT code, with a search for lower electronic states (10 atoms): 11 s on 16 vCPUs (AMD EPYC).", "rev-vdW-DF2 single point of the bulk crystal in our DFT code, with a search for lower electronic states (10 atoms): 7 s on 16 vCPUs (AMD EPYC).", "RPBE single point of the bulk crystal in our DFT code, with a search for lower electronic states (10 atoms): 6 s on 16 vCPUs (AMD EPYC).", "HSE06-D3(BJ) single point of the bulk crystal in our DFT code, with a search for lower electronic states (10 atoms): 14 s on one H200.", "ωB97M-V single point of the bulk crystal in our DFT code, with a search for lower electronic states (10 atoms): 18 s on one H200."]}